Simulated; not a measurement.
{"material": "amorphous Zr₄₇Cu₃₁Al₁₃Ni₉", "nominal_atomic_percent": {"Al": 13.0, "Cu": 31.0, "Ni": 9.0, "Zr": 47.0}, "how_its_cells_were_made": "The learned potential PET-MAD-S 1.6 cooled 6 melts of about 100 atoms (starting temperature 2000 to 2300 K) at 22 to 25 K/ps, with its pressure corrected to DFT's, to 45% of their starting temperature, and then to 300 K in a few ps. VASP, in r²SCAN at one k-point, without spin, then relaxed each glass's atoms and volume at 0 K. So fast a quench leaves more disorder than a real glass has, and the composition may really crystallise or unmix.", "cells": 6, "density": {"method": "The volume that VASP's r²SCAN gave after the learned potential's quench.", "known_error": "Against 31 measured amorphous metals it was 3% high on average, and its root-mean-square error in a change was 9%.", "g_per_cm3": 6.79}, "resistivity": {"method": "Calculated by the Kubo–Greenwood formula, in r²SCAN without spin, by our plane-wave PAW DFT code, at 500 eV on a shifted 3×3×3 mesh. The formula's delta function is broadened to a half-width of 0.1 eV at 1/e of its height. The cells' conductivities are averaged over the axes and then over the cells. The structure is VASP's relaxed one, with no thermal motion, so the temperature enters only by the Fermi function. Spin–orbit coupling, localisation beyond the cell, and a real sample's impurities, voids and surfaces are left out.", "known_error": "It narrowly missed our bar on 93 measured amorphous metals with under 40% of Mn, Fe and Co. It was about 10% low on average, and the root-mean-square error of the logarithm was 26% (32% among films), against 53% for one constant. By a split made afterwards, the 71 that are based on transition metals give 21% against 28%, with 83% of clearly different pairs in the right order, where our bar is 85%. All ten that measure over 300 µΩ cm came out at 0.4 to 0.7 of that. Only one of the 93 held nitrogen, and none was a boride or phosphide of an early transition metal.", "numerical_tests": "In tests on other cells, a 4×4×4 mesh moved seven resistivities by −2 to +7%. In PBEsol, 200 atoms moved three glasses' by about 1%, and raised a better conductor's by 19%. Our own sum on VASP's matrix elements agreed within 3% in three cells, in r²SCAN and PBEsol.", "at_300_k_microohm_cm": 172.0, "its_standard_error_over_the_cells": 3.0, "by_cell_microohm_cm": {"1": 168.0, "2": 165.0, "3": 186.0, "4": 175.0, "5": 170.0, "6": 171.0}, "at_other_broadenings_microohm_cm": {"0.05 eV": 176.0, "0.2 eV": 172.0, "0.4 eV": 168.0}, "notes_on_the_results": {"cautions": ["Among the checked alloys that were calculated at 100 to 200 µΩ cm, one constant did as well as this method (22%), so a small difference from another such alloy may not be real."]}}, "thermal_conductivity": {"method": "The electrons' part is from the same Kubo–Greenwood sums, in r²SCAN without spin, by our plane-wave PAW DFT code. The vibrations' part is by the harmonic theory of Allen and Feldman, in r²SCAN without spin, by our plane-wave PAW DFT code. That relaxed the atoms of cells 1 and 2 again, and found the force constants by perturbation theory, at 500 eV and Γ with the levels smeared by 0.2 eV. They were interpolated to 4×4×4 wavevectors, and the theory's delta function was given a standard deviation of 0.5 to 0.51 meV. The structure is frozen at every temperature. Anharmonicity and the long free paths of sound waves are left out.", "known_error": "It failed our check on 17 totals from laboratories, with a root-mean-square error of the logarithm of 44%, against 42% for a guess from one resistivity for all. Without one paper's three Fe–Sn films, whose values are indirect, those are 27 and 39%. By a split made afterwards, the seven non-magnetic ones, all bulk glasses of Zr or Pd, give 9 and 15%, but are too few to judge by. The electrons' part has the resistivity's error. In five non-magnetic glasses the vibrations' part was 0.4 to 0.8 of what the measured total leaves after the Wiedemann–Franz law. Only room temperature was compared.", "cautions": ["Some of these results are doubtful; see the notes after them."], "total_at_300_k_w_per_m_k": 4.8, "electrons_part_at_300_k_w_per_m_k": 4.21, "their_lorenz_number_v2_per_k2": 2.42e-08, "vibrations_part_at_300_k_w_per_m_k": 0.59, "total_by_temperature_w_per_m_k": {"100 K": 1.9, "150 K": 2.66, "200 K": 3.39, "250 K": 4.1, "300 K": 4.8, "400 K": 6.2, "500 K": 7.61, "600 K": 9.05}, "notes_on_the_results": {"cautions": ["In cell 2, some interpolated modes away from Γ are imaginary, and are left out.", "Cell 2: It had an imaginary mode of 8.5 cm⁻¹ at Γ, and was pushed along that and relaxed again."]}}, "thermopower": {"method": "The same Kubo–Greenwood sums, in r²SCAN without spin, by our plane-wave PAW DFT code.", "known_error": "It isn't converged in the mesh or the broadening, and halving or doubling that flipped its sign in about a third of 270 alloys. In three papers' nine glasses, eight of them based on Ca or Ga, its sign was right, and its root-mean-square error was 4 µV/K, against 6 for guessing zero. It didn't follow their changes with composition.", "at_300_k_microvolt_per_k": 1.6, "its_standard_error_over_the_cells": 1.0, "at_other_broadenings_microvolt_per_k": {"0.05 eV": 4.0, "0.2 eV": 1.5}}, "density_of_states": {"method": "Our sums over the same levels, in r²SCAN without spin, by our plane-wave PAW DFT code, each broadened by exp(−x²/s²) with s = 0.15 eV, and counting both spins.", "known_error": "It wasn't checked against measurements. A measured Sommerfeld coefficient is larger than the bare one, by the electrons' coupling to vibrations and spins.", "at_the_fermi_level_per_ev_and_atom": 0.78, "bare_sommerfeld_coefficient_mj_per_k2_and_mole_of_atoms": 1.8, "by_depth_below_the_fermi_level_per_ev_and_atom": {"0.5 eV": 0.88, "1 eV": 0.85, "1.5 eV": 0.75, "2 eV": 0.95, "2.5 eV": 1.34, "3 eV": 1.71, "3.5 eV": 2.17, "4 eV": 2.07, "4.5 eV": 0.86, "5 eV": 0.35, "5.5 eV": 0.23, "6 eV": 0.17, "6.5 eV": 0.12, "7 eV": 0.12, "7.5 eV": 0.11, "8 eV": 0.07}}, "thermodynamics": {"method": "Our harmonic sums over the modes of cells 1 and 2, in r²SCAN without spin, by our plane-wave PAW DFT code, at constant volume and with no part for electrons or spins.", "known_error": "They weren't checked against measurements. They leave out anharmonicity, expansion, the glass transition and the configurational entropy.", "heat_capacity_j_per_g_k": {"100 K": 0.229, "150 K": 0.283, "200 K": 0.309, "250 K": 0.322, "300 K": 0.33, "400 K": 0.338, "500 K": 0.342, "600 K": 0.344}, "vibrational_entropy_at_300_k_j_per_k_and_mole_of_atoms": 35.2, "zero_point_energy_mev_per_atom": 29.8}, "run_times": ["r²SCAN ground state and Kubo–Greenwood sums in our DFT code, 6 runs (100 atoms): 253 to 372 s each on 16 vCPUs (AMD EPYC).", "r²SCAN relaxation, perturbation theory and Allen–Feldman sums in our DFT code, 2 runs (100 atoms): 802 to 1,678 s each on 16 vCPUs (AMD EPYC)."]}